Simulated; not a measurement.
{"step": "Ta(NH)I* + H* → Ta(NH)* + HI*", "face": "ε-TaN(10-11)", "about": "Part of a network of reactions for the thermal atomic layer deposition of TaN on itself. The slab was cut from the crystal at rev-vdW-DF2's lattice (a = 5.210, c = 2.913 Å), and is 9.2 Å thick, with its lowest 58% of atoms held and N outermost. In rev-vdW-DF2 it had the lowest surface energy of 12 endings with the film's own formula, of 4 low-index faces that aren't polar, each in its smallest cell. In rev-vdW-DF2's tests of this slab with Cl, CO and an adatom, a finer k-mesh than the energies' moved an energy of adsorption by up to 0.02 eV (0.7%), a wider cell (where the site was the same) by 0.006 eV (0.3%), and more held layers by 0.03 eV (1.1%), where the percentages are of those energies' mean size. Vibrations are taken on a rigid slab, so by the reduced mass the stretch of a bond to one of its N, other than H's, can be a quarter or more too low. The film is taken to be this form of the crystal, though it may grow in another, or be amorphous.", "method": "Plane-wave PAW DFT in our DFT code. rev-vdW-DF2 made the structures and vibrations, from starts that learned potentials proposed, and r²SCAN+rVV10, optB88-vdW and RPBE are single points on those structures. optB88-vdW is close kin to rev-vdW-DF2, so their agreement shows little, and RPBE has no dispersion, so it binds large fragments too weakly. A star marks what is adsorbed. Each fragment is alone in its cell on a clean face, where a film that grows is crowded and rough. Energies are electronic, with no zero-point energy unless they say so. The slab is Ta48N48, with its lowest 56 atoms held, in a cell of 1.12 nm² by 25 Å, with a dipole correction. Its k-mesh is 2×2 shifted for structures and 3×3 shifted for energies, which are extrapolated from a Gaussian smearing of 0.2 eV. Each energy had a search for lower electronic states. rev-vdW-DF2's also tested for a magnet, and the other methods have spin only where it found one. Wavenumbers are with the slab held still, so by the reduced mass the stretch of a bond to one of its atoms is too low, by up to about half where that atom is much the lighter. Reactants and products are each at their lowest found, and apart, from runs that aren't among those timed here. Atoms count as bonded within 1.22 times the sum of their covalent radii plus 0.1 Å, and hollows of different stacking aren't told apart.", "search": "The learned potential PET-MAD began 36 scans and 80 guesses with the bonds half made, and refined the lowest. DFT tried 1 of the lowest paths, and a lower one may exist. Moves between sites and conformers are taken to be faster than the step. One calculator jumped between all these structures, which is the likely cause of any warning on its trajectory's energy.", "known_errors": ["Against 15 barriers of small molecules on Ru, Rh, Ir and NiAl, derived from measurements (three are those of functionals that match molecular beams, one of them RPBE), the mean absolute error was 0.41 eV (46% of the mean size) in rev-vdW-DF2, 0.50 (55%) in r²SCAN+rVV10, 0.35 (39%) in optB88-vdW and 0.16 (18%) in RPBE. On average rev-vdW-DF2 put the 7 from the gas 0.56 eV (77%) too low, the 5 splittings on the surface 0.29 eV (31%) too low and the 3 recombinations 0.28 eV (22%) too high. In rev-vdW-DF2, 29 differences between them of over 0.2 eV (0.87 on average) were 58% off, and 86% had the right sign. So rev-vdW-DF2 missed our pass mark (0.2 eV and 25%, with differences under 50% off and 85% right in sign). RPBE met it. Trends between faces are barely tested. No measured case had a halogen, a precursor or a large ligand, or was on Mo or a silicide.", "In all 26 whole reactions that were checked against tabulated enthalpies (of metal halides, carbonyls and RuO₄), all four methods put the way from the gaseous precursor to the film too far uphill, by a mean 1.6 to 1.9 eV a molecule (47% to 57% of the mean size). Their spread doesn't show this error, and how it's shared among the steps is unknown.", "A random 162 steps were searched again on PET-MAD alone, about three times as hard and from another seed. In rev-vdW-DF2 its top was over 0.1 eV lower (about 14% of a typical barrier) in 24, and that much higher in 11. Only 10 of the lower ones were converged saddles that lead to the products, and those were at most 0.5 eV lower.", "As a test of the program alone, VASP made r²SCAN+rVV10 single points on the same structures for 1099 steps of smaller fragments without spin. Its barriers differed from our DFT code's by a mean 0.004 eV (0.6% of their mean size), and by at most 0.03."], "outcome": "On the lowest proposed path DFT couldn't converge this step's saddle, so the barrier is only an estimate, which may be too high or too low. The top is no stationary point: DFT relaxed it with its reacting coordinates held where PET-MAD's path was highest, and with springs on any other bond within the adsorbate that was about to part. ", "reaction_energy_eV": {"rev-vdW-DF2": 2.56, "r²SCAN+rVV10": 2.83, "optB88-vdW": 2.58, "RPBE": 2.86, "range": "0.30 eV, 11% of their mean size (0.27 eV without RPBE)", "signs": "agree"}, "in_rev-vdW-DF2": {"apart": {"Ta(NH)I*": "Ta to 1 N and 4 Ta; N to 2 Ta", "H*": "H to 2 Ta", "Ta(NH)*": "Ta to 1 N and 4 Ta; N to 2 Ta", "HI*": "I to 2 Ta"}, "at_the_top": {"bonds_to_the_slab_Å": {"Ta1–N(s)": [2.04], "Ta1–Ta(s)": [2.64, 2.9, 3.25, 3.25], "I2–Ta(s)": [2.98, 3.2], "N3–Ta(s)": [2.15, 2.34], "H5–Ta(s)": [2.08, 2.17]}, "own_bonds_Å": {"Ta1–N3": 2.02, "N3–H4": 1.03, "I2–H5": 1.74}, "bader_charge_e": -0.9, "bader_charges_e": {"Ta1": 0.83, "I2": -0.27, "N3": -1.48, "H4": 0.38, "H5": -0.35}, "work_function_eV": {"clean": 4.28, "with_it": 3.77}, "d_band_centre_of_the_bonded_atoms_when_clean_eV": 0.94, "largest_move_of_a_slab_atom_Å": 0.22, "wavenumbers_cm-1": "71i 30 84 93 121 175 254 459 527 626 665 728 760 1394 3327", "structure_Å": "Ta1 0.00 0.00 1.18; I2 -1.24 -4.57 1.67; N3 -1.41 1.41 0.90; H4 -2.09 1.73 1.61; H5 -0.02 -4.05 0.55; Ta(s) 0.84 0.25 -1.31; Ta(s) -2.61 0.26 -0.74; Ta(s) -0.54 -2.31 -0.48; Ta(s) -0.47 2.75 -0.49; N(s) 1.24 -1.28 0.20; Ta(s) -2.74 -4.97 -0.87; Ta(s) 0.80 -4.97 -1.24"}}, "notes": ["In rev-vdW-DF2, r²SCAN+rVV10, optB88-vdW, RPBE the top lies below the reactants or the products, so the barrier is only the rise to the higher of those."], "run_times": ["a search for a fragment's poses with the learned potential PET-MAD (100 atoms): 606 s on 16 vCPUs (AMD EPYC).", "a search for a step's saddles with the learned potential PET-MAD (101 atoms): 1,376 s on 16 vCPUs (AMD EPYC).", "rev-vdW-DF2 search for a saddle and its ends in our DFT code, with the learned potential PET-MAD choosing the steps (101 atoms): 853 s on 16 vCPUs (Intel Xeon).", "rev-vdW-DF2 relaxation of a slab in our DFT code (96 atoms): 72 s on 16 vCPUs (AMD EPYC).", "rev-vdW-DF2 single point on a slab in our DFT code, with a search for lower electronic states, 3 runs (96 to 101 atoms): 51 to 1,028 s each on 16 vCPUs (Intel Xeon).", "r²SCAN+rVV10 single point on a slab in our DFT code, with a search for lower electronic states, 2 runs (96 to 101 atoms): 449 to 514 s each on 16 vCPUs (Intel Xeon).", "optB88-vdW single point on a slab in our DFT code, with a search for lower electronic states, 2 runs (96 to 101 atoms): 78 to 309 s each on 16 vCPUs (AMD EPYC, Intel Xeon).", "RPBE single point on a slab in our DFT code, with a search for lower electronic states, 2 runs (96 to 101 atoms): 150 to 153 s each on 16 vCPUs (Intel Xeon).", "rev-vdW-DF2 force constants of an adsorbate by finite differences in our DFT code (101 atoms): 1,024 s on 16 vCPUs (Intel Xeon)."]}